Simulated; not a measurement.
{"what": "The least recoil energy that knocks H₂O off a surface, as in sputtering and in the ion step of plasma atomic layer etching", "surface": "hydroxylated monoclinic HfO₂(001), with 7.6 bridging OH per nm², then modified (added HCl: 6 in the cell, or 5.7 per nm²)", "kick": "It's given to the group H₂O, led by its O, along the outward normal. All its atoms get the same velocity, whereas a real collision usually hits one. Of a recoil of the O alone, only 89% would be the motion of the group as a whole, so its threshold could be quite different.", "series": "Other records change the material, its ending, the modifier, its coverage, the kicked atoms or the angle.", "method": "Born–Oppenheimer molecular dynamics in plane-wave PAW DFT, with r²SCAN in VASP, a cutoff of 400 eV and no dipole correction. It has Γ alone, Gaussian smearing of 0.08 eV, whose free energy it follows, and the PAW files Cl, H, Hf_pv and O.", "search": "The kicked atoms are given one common velocity, and the rest start still, at 0 K. Velocity Verlet moves them on VASP's forces, with no thermostat and a time step that keeps each move under about 0.1 Å. As bonds stretch, the electrons are solved again from spin-polarised starts, and a lower state is taken. A trial near the threshold then goes back to about where that state became the lower. The energy that it still gains is added to the outward motion of the kicked atoms and their ligands. A trial ends once the leading atom has turned back, or has come clear, with whatever it carries, by 2.5 Å more than the covalent radii's sum and at least 4 Å, or by 0.8 Å less once it's over the whole slab and pulled by under 0.2 eV/Å. One that does neither in 1.6 ps or 700 steps, or that nears the slab's next image, counts as not leaving. One that is clear counts as leaving if it has energy to spare. That is its kinetic energy along the normal, less the binding that remains and the numerical drift of the total energy, of which a hot molecule, or one with atoms that weren't kicked, is charged only its rise's share. The binding comes from the slab and the fragment calculated apart, each neutral and as it stands. Kicks are tried until one that takes it off and one that doesn't lie within 6%. That assumes that a stronger kick never does less, which can fail where the atom runs into others or can take them with it. Where that seemed likely, a weaker kick was tried too.", "limits": "This is one site and one direction, and counts only the first flight. What leaves is taken to be neutral, and the electrons stay in their lowest state that was found. Their total spin is free to change, which a real flight may be too quick for, and would then cost more. There are no vibrations, which would spread the threshold, and no spin–orbit coupling, which would lower it for a heavy open-shell atom. It isn't the ion energy at which sputtering begins, since an ion passes on only part of its energy, and that has to be turned outwards.", "check_against_measurements": "Three thresholds in r²SCAN were checked against electron-beam damage. A threshold's largest part is the energy to free an atom, which was checked by 24 elements' cohesive energies, without zero-point or spin–orbit terms. In r²SCAN those are a mean of 0.36 eV (6%) off, and the differences between elements 0.51 eV (25%), of which 94% have the right sign. The three thresholds meet the marks that were set beforehand, and those differences miss theirs, of 20%. Neither check has a surface of this sort, so it's unchecked.", "slab": "Hf₃₂Cl₆H₂₂O₇₂, over 106 Å². The slab was cut from the bulk crystal, with 4 trilayers, of which the lowest is held. Water was split on it, at places that were sought with the learned potential PET-MAD and ranked in r²SCAN+rVV10. Its back has the same ending, which is held too. The modified layer is the lowest, in r²SCAN+rVV10 in our DFT code, of those that learned potentials proposed after 12,732 trial structures. A plasma leaves a layer that is less ordered, and often thicker. Its lattice is r²SCAN+rVV10's, from our DFT code. Its free atoms were relaxed in r²SCAN in VASP, to a largest force of 0.03 eV/Å.", "threshold_in_r²SCAN": {"eV": 1.91, "between_eV": [1.815, 1.915], "found": "where the spare energy vanishes, by interpolation", "the_O_leaves_just_above_it_as": "H₂O", "ratio_to_the_frozen_removal_energy": 0.95}, "the_kicked_atoms": {"about": "In r²SCAN, before the kick. Bonds are judged by distance, up to 1.25 times the covalent radii's sum, but none is counted between a compound's cations, and only one for an H on a non-metal. Bader's charges scatter by about 0.1 e between like atoms.", "kicked_mass_Da": 18.0, "depth_of_the_O_under_the_highest_atom_Å": 1.14, "bonds_to_the_rest_Å": {"O–Hf": [2.26]}, "bonds_within_the_group_Å": {"O–H": [0.98, 0.99]}, "Bader_charges_e": {"the_kicked_O": -1.33, "the_whole_group": 0.0, "mean_of_the_atoms_that_hold_it": {"Hf": 2.63}}, "the_slab's_gap_on_these_k_points_eV": 4.31}, "frozen_removal_energy": {"about": "The energy to take the kicked atoms far away with every atom frozen, theirs and the slab's, as single points on the r²SCAN structure. The slab and the free atoms are each neutral, and each the lowest that a few starting spins led to. The other methods start from r²SCAN's electronic states, and only rVV10 has long-range dispersion. Nothing relaxes, so it's more than a desorption energy.", "eV": {"r²SCAN": 2.01, "r²SCAN+rVV10": 2.18, "PBEsol": 1.96, "RPBE": 1.23, "HSE06": 1.81}, "the_methods": "agree that it costs energy", "spread_eV": 0.95, "spread_%_of_r²SCAN's": 47.4, "moments_in_r²SCAN_μB": {"free H₂O": 0, "the slab that is left": 0.0}}, "trials_in_r²SCAN": [{"kick_eV": 1.815, "outcome": "H₂O comes clear, but would fall back", "after_fs": 109, "steps_calculated": 73, "highest_rise_of_the_group's_centre_Å": 2.68, "binding_that_remains_eV": 0.24, "spare_eV": -0.09, "drift_of_the_total_energy_%_of_the_kick": 5.3}, {"kick_eV": 1.915, "outcome": "H₂O leaves", "after_fs": 105, "steps_calculated": 70, "highest_rise_of_the_group's_centre_Å": 2.79, "binding_that_remains_eV": 0.22, "spare_eV": 0.01, "drift_of_the_total_energy_%_of_the_kick": 5.4}, {"kick_eV": 2.02, "outcome": "H₂O leaves", "after_fs": 100, "steps_calculated": 67, "highest_rise_of_the_group's_centre_Å": 2.87, "binding_that_remains_eV": 0.22, "spare_eV": 0.1, "drift_of_the_total_energy_%_of_the_kick": 5.1}, {"kick_eV": 3.114, "outcome": "H₂O leaves", "after_fs": 78, "steps_calculated": 52, "highest_rise_of_the_group's_centre_Å": 3.45, "kinetic_energy_along_the_normal_eV": 1.42, "binding_that_remains_eV": 0.15, "spare_eV": 1.18, "drift_of_the_total_energy_%_of_the_kick": 3.9}], "the_slowest_flight_that_left": {"about": "In r²SCAN, after the kick of 1.915 eV. The rise, the kinetic energy and the pull are along the normal, for the centre of mass of the kicked atoms with any ligands that hung on them, less any that have broken away. Their moment is that within the PAW spheres, which hold only part of it.", "columns": ["fs", "rise_Å", "kinetic_energy_eV", "the_cell's_potential_energy_eV", "pull_back_eV_per_Å", "moment_μB"], "rows": [[11.8, 0.51, 1.47, 0.43, 1.22, 0.0], [26.8, 1.04, 0.91, 0.91, 0.81, 0.0], [43.3, 1.5, 0.63, 1.1, 0.43, 0.0], [64.3, 2.01, 0.45, 1.2, 0.3, 0.0], [89.8, 2.52, 0.32, 1.3, 0.22, 0.0]], "hardest_pull_eV_per_Å": 1.24, "at_a_rise_of_Å": 0.57, "as_H₂O_comes_clear": {"angle_from_the_normal_deg": 29, "kinetic_energy_of_its_sideways_motion_eV": 0.09, "kinetic_energy_of_its_rotation_and_vibration_eV": 0.0, "kinetic_energy_of_the_slab_eV": 0.28, "largest_move_of_an_atom_of_the_slab_Å": 0.42}}, "tests_of_the_method": {"The frozen removal energy in r²SCAN on a shifted 2×2 mesh": {"eV": 2.01, "difference_eV": 0.0, "difference_%": 0.0}}, "structure": {"about": "In Å, with atoms counted from 0.", "cell": [[10.179, 0.0, 0.0], [0.0, 10.368, 0.0], [0.0, 0.0, 27.1]], "symbols": ["H", "H", "H", "H", "O", "O", "O", "O", "H", "H", "H", "H", "O", "O", "O", "O", "O", "O", "O", "O", "Hf", "Hf", "Hf", "Hf", "Hf", "Hf", "Hf", "Hf", "O", "O", "O", "O", "O", "O", "O", "O", "O", "O", "O", "O", "Hf", "Hf", "Hf", "Hf", "O", "O", "O", "O", "O", "O", "O", "O", "Hf", "Hf", "Hf", "Hf", "O", "O", "O", "O", "O", "O", "O", "O", "Hf", "Hf", "Hf", "Hf", "O", "O", "O", "O", "O", "O", "Cl", "H", "H", "Cl", "Cl", "H", "H", "H", "H", "H", "O", "O", "O", "O", "Hf", "Hf", "Hf", "Hf", "O", "O", "O", "O", "O", "O", "O", "O", "Hf", "Hf", "Hf", "Hf", "O", "O", "O", "O", "O", "O", "O", "O", "Hf", "Hf", "Hf", "Hf", "O", "O", "O", "O", "O", "O", "Cl", "H", "H", "Cl", "H", "H", "H", "H", "Cl", "H"], "positions": [[8.379, 7.145, 2.0], [3.289, 7.146, 2.0], [3.292, 1.962, 2.0], [8.381, 1.962, 2.001], [8.919, 6.507, 2.472], [3.829, 6.508, 2.472], [8.92, 1.324, 2.473], [3.831, 1.323, 2.473], [0.564, 5.377, 2.64], [0.565, 0.193, 2.641], [5.654, 0.192, 2.641], [5.653, 5.374, 2.643], [9.429, 9.07, 2.774], [4.34, 9.07, 2.774], [9.429, 3.885, 2.775], [4.339, 3.886, 2.775], [1.187, 5.975, 3.099], [6.277, 0.791, 3.099], [1.188, 0.791, 3.1], [6.276, 5.973, 3.1], [2.993, 4.966, 3.691], [8.083, 4.966, 3.691], [2.994, 10.15, 3.691], [8.083, 10.15, 3.691], [10.158, 7.59, 3.924], [5.069, 7.59, 3.924], [10.158, 2.406, 3.924], [5.069, 2.406, 3.925], [1.733, 8.621, 4.218], [6.823, 8.621, 4.218], [6.823, 3.437, 4.218], [1.733, 3.438, 4.218], [3.592, 6.409, 5.028], [8.681, 6.409, 5.028], [3.591, 1.225, 5.029], [8.681, 1.225, 5.029], [4.028, 9.07, 5.305], [9.117, 3.886, 5.32], [0.824, 6.815, 5.809], [5.904, 6.834, 5.823], [7.544, 7.961, 6.193], [2.455, 7.959, 6.185], [4.715, 5.394, 6.639], [9.794, 5.41, 6.646], [6.405, 4.274, 6.923], [1.284, 9.43, 6.947], [8.224, 6.521, 7.599], [3.135, 6.513, 7.599], [3.609, 9.028, 7.85], [8.703, 9.044, 7.91], [0.398, 6.141, 8.467], [5.461, 0.888, 8.49], [2.066, 10.148, 8.8], [7.151, 10.141, 8.828], [9.361, 7.556, 9.258], [4.265, 7.555, 9.229], [0.819, 8.752, 9.622], [5.978, 8.64, 9.53], [2.681, 6.458, 10.202], [7.809, 6.452, 10.18], [8.258, 9.117, 10.55], [3.2, 9.14, 10.398], [10.136, 6.796, 11.106], [4.992, 6.863, 11.092], [6.686, 7.913, 11.397], [1.671, 7.984, 11.399], [8.969, 0.207, 11.884], [3.766, 0.217, 11.876], [5.502, 4.252, 12.079], [0.311, 9.265, 12.288], [7.304, 6.334, 12.601], [2.161, 6.432, 12.708], [9.621, 11.24, 13.941], [2.865, 8.949, 12.831], [0.834, 8.616, 15.082], [0.472, 9.143, 13.281], [2.27, 1.44, 13.655], [7.836, 8.863, 13.6], [4.627, 0.865, 14.18], [7.099, 6.336, 13.549], [9.927, 12.123, 14.27], [9.996, 10.556, 14.543], [2.576, 8.95, 13.767], [5.788, -0.676, 12.979], [4.028, 3.886, 5.305], [9.117, -1.298, 5.32], [0.824, 1.631, 5.809], [5.904, 1.65, 5.823], [7.544, 2.777, 6.194], [2.455, 2.775, 6.185], [4.715, 0.21, 6.639], [9.794, 0.225, 6.646], [6.405, -0.91, 6.923], [1.284, 4.246, 6.947], [8.224, 1.337, 7.599], [3.135, 1.329, 7.6], [3.609, 3.844, 7.85], [8.703, 3.86, 7.911], [0.398, 0.957, 8.467], [5.461, -4.296, 8.49], [2.066, 4.964, 8.8], [7.151, 4.957, 8.828], [9.361, 2.372, 9.258], [4.265, 2.371, 9.229], [0.819, 3.568, 9.622], [5.978, 3.456, 9.53], [2.681, 1.274, 10.202], [7.809, 1.268, 10.18], [8.258, 3.933, 10.55], [3.2, 3.955, 10.398], [10.136, 1.612, 11.106], [4.992, 1.679, 11.092], [6.686, 2.729, 11.397], [1.671, 2.799, 11.399], [8.969, -4.977, 11.884], [3.766, -4.968, 11.876], [5.502, -0.932, 12.079], [0.311, 4.08, 12.288], [7.304, 1.15, 12.601], [2.161, 1.248, 12.708], [9.621, 6.056, 13.941], [2.865, 3.765, 12.831], [0.834, 3.432, 15.082], [0.472, 3.959, 13.282], [2.27, -3.744, 13.655], [4.627, -4.319, 14.18], [7.1, 1.152, 13.55], [9.996, 5.372, 14.543], [2.576, 3.766, 13.767], [5.787, -5.861, 12.979], [7.836, -6.689, 13.6], [-0.252, 6.939, 14.27]], "held_atoms": [0, 1, 2, 3, 4, 5, 6, 7, 8, 9, 10, 11, 12, 13, 14, 15, 16, 17, 18, 19, 20, 21, 22, 23, 24, 25, 26, 27, 28, 29, 30, 31, 32, 33, 34, 35], "kicked_atoms": [72, 80, 81], "direction_of_the_kick": [0, 0, 1], "moves_of_over_0.2_Å_by_the_end_of_the_trial_at_1.915_eV": {"O 72": [-0.84, -0.13, 2.85], "Cl 74": [0.19, -0.36, -0.02], "H 80": [-0.57, -0.24, 2.52], "H 81": [-0.61, -0.19, 2.11], "O 118": [0.22, 0.08, 0.1], "Cl 122": [0.2, 0.36, 0.03], "H 126": [0.22, 0.06, 0.1]}}, "run_times": ["r²SCAN relaxation in VASP (132 atoms): 772 s on 32 vCPUs (AMD EPYC).", "single point in VASP (r²SCAN), 8 runs (129 to 132 atoms): 194 to 425 s each on 32 vCPUs (AMD EPYC, Intel Xeon).", "single points of a free atom or molecule in VASP, in several spin states (r²SCAN), 5 runs (3 atoms): 35 to 45 s each on 16 vCPUs (Intel Xeon).", "a leg of a r²SCAN trajectory in VASP, 4 runs (132 atoms): 2,113 to 4,298 s each on 32 vCPUs (AMD EPYC, Intel Xeon).", "single points in VASP (r²SCAN, r²SCAN+rVV10, PBEsol, RPBE), 2 runs (129 to 132 atoms): 202 to 256 s each on 32 vCPUs (AMD EPYC).", "single points of a free atom or molecule in VASP, in several spin states (r²SCAN, r²SCAN+rVV10, PBEsol, RPBE) (3 atoms): 48 s on 16 vCPUs (AMD EPYC).", "r²SCAN single point in VASP, with Bader's charges by critic2 (132 atoms): 528 s on 32 vCPUs (AMD EPYC).", "single points in VASP (r²SCAN, HSE06), 2 runs (129 to 132 atoms): 765 to 819 s each on 32 vCPUs (AMD EPYC).", "single points of a free atom or molecule in VASP, in several spin states (r²SCAN, HSE06) (3 atoms): 50 s on 16 vCPUs (AMD EPYC)."]}